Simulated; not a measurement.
{"formula": "Ti4Pt5Zn", "space_group": "P4/mmm", "property": "orbital make-up of the electronic states", "method": {"name": "r²SCAN, with Löwdin's projections of the states", "program": "our DFT code", "known_error": "In our tests on 61 crystals, our DFT code and VASP agreed within 0.05 eV on a centre and 1 point on a share nine times in ten, but another choice of orbitals often changes a share by 10 to 60% of itself, and typically moves a centre by 0.1 eV, or by 0.3 for an early metal's d and 0.7 for a metal's p."}, "notes": ["Our DFT code projects the states on free atoms' orbitals, made orthogonal by Löwdin's method, and our own script averages over energy, so counts and shares are approximate.", "A shell's centre is the mean energy of the middle 80% of its filled states, over all its element's atoms, and its marks are the means around their 10% and 90% points. Its count includes its share of the bonds, so a formally empty shell has one too.", "In our tests against measurement (in arXiv:1505.05245 and arXiv:2007.11150), r²SCAN put the d states of Zn and Cd 1.6 to 3.2 eV too high.", "Energies are from the Fermi level, and states are counted down to −12 eV, or −17 for Ti 3d and Zn 3d. A shell may have gaps between its marks, so its centre is a mean and needn't be a level. Weight in a distant band can pull a mark far out, and the centre too.", "Densities of states are of both spins, and are converged to about 5%, except beside narrow peaks and in dips. Those at the Fermi level are averaged over about 0.1 eV, so beside a steep edge they take in its tail.", "The rest of the states lies in shells that aren't named, such as most elements' outer s, or in no orbital, as between the atoms. Most metals' empty p shells aren't projected on, so their neighbours' counts and shares take in part of that weight.", "These states are calculated without spin–orbit coupling, which would split Pt 5d.", "The remaining notes are on the crystal's structure and ground state.", "r²SCAN can give a metal moments that are too large, or that the real one lacks, and can choose the wrong order."], "caution": "The crystal's structure or ground state is in some doubt; see the notes after the results.", "structure": {"cell": {"a": 2.825, "c": 18.946}, "sites": [["Ti", "2g", 0, 0, 0.1022], ["Ti", "2g", 0, 0, 0.3061], ["Pt", "1c", 0.5, 0.5, 0], ["Pt", "2h", 0.5, 0.5, 0.2038], ["Pt", "2h", 0.5, 0.5, 0.4049], ["Zn", "1b", 0, 0, 0.5]], "relaxed_in": "r²SCAN", "starting_structure": "a calculated one from the Alexandria database"}, "values": {"filled_shells": {"Ti 3d": {"electrons_per_atom": 2.9, "centre_eV": -2.23, "lower_mark_eV": -5.4, "upper_mark_eV": -0.3}, "Pt 5d": {"electrons_per_atom": 9.0, "centre_eV": -4.1, "lower_mark_eV": -5.8, "upper_mark_eV": -2.2}, "Zn 3d": {"electrons_per_atom": 10.0, "centre_eV": -7.56, "lower_mark_eV": -8.0, "upper_mark_eV": -6.3}}, "states_at_the_fermi_level_per_eV_per_atom": 0.45, "mean_states_per_eV_per_atom_in_ranges_from_the_fermi_level": {"−1.5 to 0 eV": 0.64, "−0.3 to 0 eV": 0.48, "0 to 0.3 eV": 0.51, "0 to 1.5 eV": 0.87}, "shares_at_the_fermi_level_percent": {"Ti 3d": 67, "Pt 5d": 21, "the rest": 13}, "states_at_the_fermi_level_per_eV_per_atom_of_its_element": {"Ti 3d": 0.76, "Pt 5d": 0.19, "Zn 3d": 0.006}}, "ground_state": {"method": "r²SCAN", "program": "our DFT code", "energy_above_hull_meV_per_atom": 27, "magnetic_order": "antiferromagnetic", "kind_of_order_is_decided_in_this_method": false}, "notes_on_the_results": {"notes": ["Within 1.5 eV of the Fermi level the density of states, per eV and atom and averaged over about 0.1 eV, is highest (1.24) at +1.15 eV. Within 1.5 eV of the Fermi level it is lowest (0.45) at the Fermi level.", "The remaining notes are on the crystal's structure and ground state.", "The magnetic order is undecided, since the lowest states are too close to rank with confidence."]}, "run_times": {"this_property": ["Our DFT code, r²SCAN single point with density of states (20 atoms, 507 k-points, 1,587-point k-mesh for the density of states, spin-polarised): 1.7 min on 16 vCPUs (AMD EPYC)."]}}